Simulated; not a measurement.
{"formula": "BaPt5Ge3", "space_group": "Cmcm", "property": "plasma frequency and Fermi velocity", "method": {"name": "r²SCAN", "program": "The DFT code and BoltzTraP2 26.3.1", "known_error": "In our tests on 28 metals, its plasma frequencies missed the measured ones by 13% in the median and were mostly too high, most of all in the magnets Fe and FeSn, at 1.7 and 2.6 times the measured."}, "notes": ["BoltzTraP2 interpolated the bands from 795 irreducible k-points. The sums over the Fermi surface are at 300 K, without spin–orbit coupling. The plasma frequency is Drude's, unscreened. All electrons are taken to have one mean free path λ, which isn't calculated. Correlations that make electrons heavier are left out."], "values": {"plasma_frequency_eV": 3.01, "rms_fermi_velocity_1e5_m_per_s": 4.17, "resistivity_times_mean_free_path_1e-16_ohm_m2": 24.1, "lowest_plasma_frequency_eV": 2.24, "highest_plasma_frequency_eV": 3.54, "resistivity_times_mean_free_path_along_best_axis_1e-16_ohm_m2": 18.6, "resistivity_times_mean_free_path_along_worst_axis_1e-16_ohm_m2": 40.2}, "structure": {"cell": {"a": 4.028, "b": 12.998, "c": 12.972}, "sites": [["Ba", "4c", 0, 0.1582, 0.25], ["Pt", "4a", 0, 0, 0], ["Pt", "8f", 0, 0.2023, 0.5728], ["Pt", "8f", 0, 0.4496, 0.1443], ["Ge", "4c", 0, 0.8864, 0.25], ["Ge", "8f", 0, 0.3824, 0.5381]], "relaxed_in": "r²SCAN", "starting_structure": "a calculated one from the Alexandria database"}, "ground_state": {"method": "r²SCAN", "program": "dft", "energy_above_hull_meV_per_atom": 0, "magnetic_order": "none"}, "notes_on_the_results": {"notes": ["The plasma frequency is 3.54 eV along a, 3.12 along c and 2.24 along b, with a root mean square of 3.01. On their own k-mesh, these sums have 0.38 states per eV and atom at the Fermi level.", "The resistivity times λ is 18.6 × 10⁻¹⁶ Ω m² along a, 21.8 along c and 40.2 along b, with a harmonic mean of 24.1."]}, "run_times": {"this_property": ["r²SCAN single point with band energies, 7 runs (18 atoms, 180 k-points): from 20 s (bands at 54 k-points) to 77 s (bands at 795 k-points) on 16 vCPUs (AMD EPYC), summing to 6.2 min.", "BoltzTraP2, band interpolation and Boltzmann transport, 4 runs (18 atoms, 8 bands): from 3 s (54 irreducible k-points) to 4 s (795 irreducible k-points) on 4 vCPUs (AMD EPYC), summing to 13 s.", "Together these used 1.7 vCPU-hours."]}}